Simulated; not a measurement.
{"formula": "NdRh2B2C", "space_group": "I4/mmm", "property": "relaxed structure and formation energy", "method": {"name": "r²SCAN", "program": "our DFT code", "known_error": "On compounds of trivalent lanthanides with 4f in the core in our tests, it missed measured volumes by 1.5% and five formation enthalpies by 0.1 eV per atom on average. Its competing phases and elements may have used any of our builds. Put on one zero, their energies agreed within 0.13 meV per atom in nine of ten, but about one magnetic run in fifty ended in another state."}, "notes": ["A learned potential took the relaxation's first steps, and DFT finished it. No distortion of lower symmetry was looked for, except any that an order of spins or orbitals brings, so the crystal may be unstable against one.", "The hull is built from a list of measured and predicted phases of these elements, in the same method. Most of those were relaxed by a learned potential and then loosely by DFT, which in a few left the potential's cell as it was.", "The states at the Fermi level are averaged over about 0.1 eV.", "Our list of phases has no other structure of this formula, so none was compared.", "Nd is calculated as trivalent, with its 4f electrons held in the core, so their moment and levels are left out. Its PAW file is pslibrary's, regenerated with an added f projector that was set by agreement with VASP.", "Holding 4f in the core leaves false steps in formation energy from one lanthanide to the next. The energy above the hull mostly cancels these steps. A frozen 4f shell overstates the lanthanides' contraction."], "structure": {"cell": {"a": 3.842, "c": 10.289}, "sites": [["Nd", "2a", 0, 0, 0], ["Rh", "4d", 0, 0.5, 0.25], ["B", "4e", 0, 0, 0.3543], ["C", "2b", 0, 0, 0.5]], "relaxed_in": "r²SCAN", "before_relaxation": {"source": "a calculated one from the Materials Project", "space_group": "I4/mmm", "cell": {"a": 3.849, "c": 10.267}, "sites": [["Nd", "2a", 0, 0, 0], ["Rh", "4d", 0, 0.5, 0.25], ["B", "4e", 0, 0, 0.3538], ["C", "2b", 0, 0, 0.5]]}}, "values": {"formation_energy_eV_per_atom": -0.663, "energy_above_hull_meV_per_atom": 0, "band_gap_eV": 0.0, "states_at_fermi_level_per_eV_per_atom": 0.32, "unenhanced_sommerfeld_coefficient_mJ_per_K2_per_mol_of_atoms": 0.75, "density_g_per_cm3": 8.39, "volume_Å3_per_atom": 12.66, "magnetic_order_without_4f_moments": "none", "dimensions_of_bonding": 3, "is_polar": false, "nearest_neighbours_Å": {"B–C": 1.5, "Rh–B": 2.2, "Nd–C": 2.72}, "neighbours": {"Nd": "4 C at 2.72 Å, 10 B (8 at 3.10 and 2 at 3.65 Å), 8 Rh at 3.21 Å and 4 Nd at 3.84 Å", "Rh": "4 B at 2.20 Å, 4 Rh at 2.72 Å and 4 Nd at 3.21 Å [RhB₄ tetrahedron, angles 104 to 122°]", "B": "1 C at 1.50 Å and 4 Rh at 2.20 Å", "C": "2 B at 1.50 Å (180° apart) and 4 Nd at 2.72 Å"}, "lowest_mixture_of_other_formulas": [{"formula": "Nd2Rh5B4", "space_group": "Fmmm", "share_of_atoms": 0.733, "formation_energy_eV_per_atom": -0.76, "structure_is_by_analogy": true}, {"formula": "NdB2C2", "space_group": "P4/mbm", "share_of_atoms": 0.167, "formation_energy_eV_per_atom": -0.504, "structure_is_from": "the Materials Project"}, {"formula": "C", "share_of_atoms": 0.1}], "energy_above_that_mixture_meV_per_atom": -21}, "notes_on_the_results": {"notes": ["Through its 4 C, Nd shares edges with 4 Nd, and corners with 4 Nd (Nd–C–Nd 180°). That count leaves out Rh and B.", "The formation energy is relative to double hcp Nd, fcc Rh, α-rhombohedral B and graphite.", "The relaxed crystal is itself among the listed phases, one from the Materials Project, and the Materials Project or the COD lists a sample in its space group.", "No lower state came from starting with parallel spins."]}, "run_times": {"relaxation_and_ground_state": ["The learned potential PET-OMat, first guess at the structure, which DFT may not use (6 atoms): 8 s on 4 vCPUs (AMD EPYC).", "Our DFT code, r²SCAN single point, 5 runs (6 atoms): from 6 s to 9 s (both of those: 400 k-points, spin-polarised, light settings) on 4 vCPUs, summing to 36 s.", "Our DFT code, r²SCAN relaxation (6 atoms, 512 k-points, 4 steps): 9 s on 4 vCPUs (AMD EPYC).", "Our DFT code, r²SCAN relaxation (6 atoms, 1,125 k-points, 4 steps): 7 s on 16 vCPUs (AMD EPYC).", "Our DFT code, r²SCAN single point with band energies (6 atoms, 576 k-points, bands at 284 k-points): 12 s on 4 vCPUs (AMD EPYC).", "Together these used 6.2 vCPU-minutes."]}}